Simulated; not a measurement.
{"formula": "Mg2BrCl3", "space_group": "R-3m", "property": "point defect", "of": {"defect": "Mg vacancy", "site": ["Mg", "3a", 0, 0, 0]}, "method": {"name": "HSE06 supercell at one k-point, with the atoms held where r²SCAN+rVV10 left them after a search in PBEsol, and corrected for its size", "program": "VASP 6.6.1, with our DFT code for the band gap and the permittivities, and pydefect 0.10.1 for the correction", "known_error": "This sort of defect wasn't checked systematically, but donors' levels deeper than 0.1 eV were 0.3 eV from measured ones on average, and anion vacancies' 0.5 eV; it binds localised holes less deeply than our study in r²SCAN, by up to 2 eV in the widest gaps."}, "notes": ["Charges from +2 to −2 were calculated, in a supercell of 48 atoms whose images lie 10.4 Å apart. There, at one mean-value k-point, away from Γ, VASP relaxed 29 defect structures with PBEsol, and then, with r²SCAN+rVV10, the best at each charge that the defect held. A relaxation stops, often at its first step in the second functional, once it is predicted to gain under 4 meV more in the first or 8 meV in the second, and that gain is counted. One that runs out of steps may have up to 50 meV left. The size correction (after Kumagai and Oba) uses a static permittivity of 3.5 to 6.3 by axis. Of two sites it is on the one that is lowest at a charge of −2, by 0.09 eV in PBEsol. Its other charges were started only there, and on another site its levels may differ.", "Only the nearest neighbours are listed, so longer bonds may be left out.", "The remaining notes are on the crystal's structure and ground state.", "The gap of a halide in r²SCAN+rVV10 is typically 25 to 35% too narrow, by our tests."], "caution": "Some of these results are doubtful; see the notes after them.", "structure": {"cell": {"a": 7.346, "c": 18.01}, "sites": [["Mg", "3a", 0, 0, 0], ["Mg", "9e", 0.5, 0, 0], ["Br", "6c", 0, 0, 0.2459], ["Cl", "18h", 0.1657, 0.8343, 0.5921]], "relaxed_in": "r²SCAN+rVV10", "starting_structure": "a calculated one from the Alexandria database"}, "values": {"host_band_gap_eV": 6.52, "stable_charges": null, "transition_levels": [{"charges": "+1/0", "above_valence_band_eV": null, "below_conduction_band_eV": null}, {"charges": "0/-1", "above_valence_band_eV": null, "below_conduction_band_eV": null}, {"charges": "-1/-2", "above_valence_band_eV": 1.55, "below_conduction_band_eV": 4.97}]}, "ground_state": {"method": "r²SCAN+rVV10", "program": "our DFT code", "energy_above_hull_meV_per_atom": 5, "magnetic_order": "none"}, "notes_on_the_results": {"notes": ["VASP then ran HSE06 on five of the defect's structures and on the perfect cell, with the atoms held. Those are the states that were stable in r²SCAN or might become so, and the hybrid hasn't tested any other charge. The valence-band top is the perfect cell's highest level, moved by r²SCAN's step from its k-point to the true top, and the gap of 6.5 eV is HSE06's by our DFT code.", "The study in r²SCAN has these doubts. The closed shell at a charge of 0 came out unstable beside a stable open one, from whose structure it wasn't started. So a lower form or spin of it may have been missed, and its energy and levels aren't settled. By this method a hole also traps itself in the perfect crystal, by 0.65 eV, so no more than the rest of its depth binds it to the defect. The hybrid ran only on its structures, so a level beside a charge of 0 isn't settled here either.", "As the Fermi level rises through the gap, the defect's charge seems to go from +1 to 0, then −1, then −2. (+1/0) isn't settled, and came out 0.48 eV above the valence-band top and 6.04 eV below the conduction-band bottom. (0/−1) isn't settled, and came out 1.40 eV above the valence-band top and 5.12 eV below the conduction-band bottom. (−1/−2) lies 1.55 eV above the valence-band top and 4.97 eV below the conduction-band bottom.", "Counting from the valence-band top, the study from r²SCAN+rVV10's energies, in the same gap, has (+1/−1) unsettled at 0.48 eV; (−1/−2) at 2.56 eV. That study's energy at a charge of −1 isn't plain r²SCAN's, whose self-interaction tends to spread a carrier. The trapped hole's energy is taken from its orbital, as calculated in the same structure without that carrier. Not all of that study's levels are settled.", "At a charge of −2, its 6 nearest Cl (at first 2.52 Å away) move about 0.2 Å outwards. At a charge of −1, with one unpaired electron and 95% of the atoms' spin on two Cl, its 6 nearest Cl (at first 2.52 Å away) move by up to 0.3 Å outwards and 0.3 Å inwards. At a charge of 0, one Cl atom nearby moves 2.0 Å, into the empty site, and then has 2 Cl at 2.18 to 2.46 Å. At a charge of +1, with one unpaired electron and 94% of the atoms' spin on three Cl, one Cl atom nearby moves 2.2 Å, into the empty site, and then has 2 Cl at 2.19 to 2.42 Å.", "With self-interaction taken out, the study in r²SCAN traps a hole 2.56 eV from the valence-band top, at a charge of −1. Methods can differ by half an eV or more on such a carrier, even on one structure.", "At a charge of 0 at least one starting structure didn't settle, or rearranged the whole cell, and is left out. At a charge of 0 or above, the vacancy's holes can bond the anions around it in many ways. So further starting structures brought those anions together, or moved one towards the empty site. The most promising new structures, if any, were also relaxed in r²SCAN+rVV10, and count where it finds them clearly lower. A still lower one isn't ruled out.", "HSE06 often makes so wide a gap too narrow, by a few tenths of an eV or, in the widest, by over 2 eV, so levels may lie further from one edge or both than is given, and one just inside the true gap may be missed."]}, "run_times": {"this_property": ["Our DFT code, r²SCAN single point, 2 runs (12 atoms): 6 s (3×3×3 k-mesh) and 7 s (5×5×5 k-mesh) on 4 vCPUs.", "Our DFT code, r²SCAN single point with band energies, 3 runs (12 atoms): from 6 s (3×3×3 k-mesh, bands at 3 k-points) to 8 s (4×4×4 k-mesh, bands at 4 k-points) on 4 vCPUs, summing to 22 s.", "Our DFT code, HSE06 single point (12 atoms, 25 k-points): 17 s on 16 vCPUs (Intel Xeon).", "Our DFT code, r²SCAN DFPT Γ-point phonons, permittivity and Born charges with their ground state (12 atoms, 3×3×3 k-mesh, further k-points of its own for the field's response): 21 s on 16 vCPUs (Intel Xeon).", "pydefect, finite-size charge corrections, 36 runs: 1 to 3 s each on 4 vCPUs, summing to 75 s.", "Its runs, timed or not, include those on the perfect crystal, and the semilocal search for the defect's structures."]}}